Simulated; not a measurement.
{"formula": "ScGaSn2", "space_group": "P4/mmm", "property": "Mössbauer parameters", "of": {"nucleus": "119Sn"}, "method": {"name": "r²SCAN", "program": "dft", "known_error": "In our tests its isomer shifts missed 27 measured ones by 0.12 mm/s on average, and its splittings were typically a quarter off, and too large for tin(II)."}, "notes": ["The parameters are for atoms at rest. Velocities are for the γ ray of 23.87 keV. The splitting has the sign of eQVzz, for the excited level's tabulated quadrupole moment Q of −132 mb (Stone, IAEA, INDC(NDS)-0833, 2021).", "The isomer shift is against CaSnO₃ or SnO₂, from the density at the nucleus by a straight line that is fitted to the measured shifts of 27 sites. How well it ranks similar crystals hasn't been tested.", "Spin–orbit coupling is left out, which can move the gradients at and beside Sn. In our tests it moved some heavy elements' by next to nothing, and Bi's in Bi₂Se₃ by over half.", "The remaining notes are on the crystal's structure and ground state.", "r²SCAN puts grey tin, the reference for Sn, about 0.1 eV per atom too far below white tin, the metal (against the real difference in Mehl et al., arXiv:2010.07168). So a metal's formation energy can be about 0.1 eV too high for each Sn atom, as our fit to measured intermetallics also finds, with a wide scatter. That changes its energy above the hull only where elemental Sn is a competing phase."], "structure": {"cell": {"a": 4.406, "c": 4.53}, "sites": [["Sc", "1a", 0, 0, 0], ["Ga", "1c", 0.5, 0.5, 0], ["Sn", "2e", 0, 0.5, 0.5]], "relaxed_in": "r²SCAN", "starting_structure": "a calculated one from the Alexandria database"}, "values": {"sites": {"Sn": {"isomer_shift_mm_per_s": 2.3, "quadrupole_splitting_mm_per_s": -1.08, "Vzz_1e21_V_per_m2": 12.7, "asymmetry": 0.44, "Vzz_axis": "at right angles to c"}}}, "ground_state": {"method": "r²SCAN", "program": "dft", "energy_above_hull_meV_per_atom": 123, "magnetic_order": "none"}, "notes_on_the_results": {"notes": ["By Löwdin's projections, Sn's valence shell holds 1.44 s and 2.64 p electrons, of which the p orbital along the axis of Vzz holds 0.75 electrons, and the two across it 0.94 each on average. These counts move charge from anions to cations, so they compare only between sites with like neighbours, and to about 0.03 electron. In our tests an imbalance of under 0.2 electron followed the gradient poorly. In a few test crystals an s electron was worth about +3.6 mm/s of shift, and a p electron −0.4."]}, "run_times": {"this_property": ["r²SCAN single point with electric field gradients (4 atoms, 11,016 k-points): 14 s on 16 vCPUs (AMD EPYC).", "r²SCAN single point with electric field gradients (4 atoms, 4,394 k-points): 22 s on 4 vCPUs (AMD EPYC).", "r²SCAN single point (4 atoms, 2,420 k-points): 19 s on 4 vCPUs (AMD EPYC).", "Together these used 6.5 vCPU-minutes."]}}